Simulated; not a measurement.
{"step": "Al(C2H5)3* + IrF6* → Al(C2H5)3F* + IrF5*", "face": "IrAl(110)", "about": "Part of a network of reactions for the thermal atomic layer deposition of IrAl on itself. The slab was cut from the crystal at rev-vdW-DF2's lattice (a = 3.006 Å), and is 6.5 Å thick, with its lowest 50% of atoms held and Al and Ir outermost. In rev-vdW-DF2 it had the lowest surface energy, by only 1 to 3%, of 8 endings of 5 low-index faces that aren't polar, each in its smallest cell, at chemical potentials midway between those of the film's equilibria with its two neighbouring solids. In rev-vdW-DF2's tests of this slab with Cl, CO and an adatom, a finer k-mesh than the energies' moved an energy of adsorption by up to 0.04 eV (2.2%), a wider cell (where the site was the same) by 0.02 eV (1.0%), and more held layers by 0.08 eV (4.1%), where the percentages are of those energies' mean size.", "method": "Plane-wave PAW DFT in our DFT code. rev-vdW-DF2 made the structures and vibrations, from starts that learned potentials proposed, and r²SCAN+rVV10, optB88-vdW and RPBE are single points on those structures. optB88-vdW is close kin to rev-vdW-DF2, so their agreement shows little, and RPBE has no dispersion, so it binds large fragments too weakly. A star marks what is adsorbed. Each fragment is alone in its cell on a clean face, where a film that grows is crowded and rough. Energies are electronic, with no zero-point energy unless they say so. The slab is Al56Ir56, with its lowest 56 atoms held, in a cell of 1.79 nm² by 25 Å, with a dipole correction. Its k-mesh is 2×2 shifted for structures and 2×2 shifted for energies, which are extrapolated from a Gaussian smearing of 0.2 eV. Each energy had a search for lower electronic states. rev-vdW-DF2's also tested for a magnet, and the other methods have spin only where it found one. Wavenumbers are with the slab held still, so by the reduced mass the stretch of a bond to one of its atoms is too low, by up to about half where that atom is much the lighter. Reactants and products are each at their lowest found, and apart, from runs that aren't among those timed here. For a metal complex that any cycle doses, a whole silane, H2, O2, O3 and N2O, that is only among the forms in which it lands from the gas. Atoms count as bonded within 1.22 times the sum of their covalent radii plus 0.1 Å, and hollows of different stacking aren't told apart.", "search": "The learned potential PET-MAD began 36 scans and 80 guesses with the bonds half made, and refined the lowest. Another learned potential climbed from 32 copies of the lowest tops. DFT tried 1 of the lowest paths, and a lower one may exist. Moves between sites and conformers are taken to be faster than the step. One calculator jumped between all these structures, which is the likely cause of any warning on its trajectory's energy.", "known_errors": ["Against 15 barriers of small molecules on Ru, Rh, Ir and NiAl, derived from measurements (three are those of functionals that match molecular beams, one of them RPBE), the mean absolute error was 0.41 eV (46% of the mean size) in rev-vdW-DF2, 0.50 (55%) in r²SCAN+rVV10, 0.35 (39%) in optB88-vdW and 0.16 (18%) in RPBE. On average rev-vdW-DF2 put the 7 from the gas 0.56 eV (77%) too low, the 5 splittings on the surface 0.29 eV (31%) too low and the 3 recombinations 0.28 eV (22%) too high. In rev-vdW-DF2, 29 differences between them of over 0.2 eV (0.87 on average) were 58% off, and 86% had the right sign. So rev-vdW-DF2 missed our pass mark (0.2 eV and 25%, with differences under 50% off and 85% right in sign). RPBE met it. Trends between faces are barely tested. No measured case had a halogen, a precursor or a large ligand, or was on Mo or a silicide.", "In all 26 whole reactions that were checked against tabulated enthalpies (of metal halides, carbonyls and RuO₄), all four methods put the way from the gaseous precursor to the film too far uphill, by a mean 1.6 to 1.9 eV a molecule (47% to 57% of the mean size). Their spread doesn't show this error, and how it's shared among the steps is unknown.", "A random 162 steps were searched again on PET-MAD alone, about three times as hard and from another seed. In rev-vdW-DF2 its top was over 0.1 eV lower (about 14% of a typical barrier) in 24, and that much higher in 11. Only 10 of the lower ones were converged saddles that lead to the products, and those were at most 0.5 eV lower.", "As a test of the program alone, VASP made r²SCAN+rVV10 single points on the same structures for 1099 steps of smaller fragments without spin. Its barriers differed from our DFT code's by a mean 0.004 eV (0.6% of their mean size), and by at most 0.03."], "outcome": "On the lowest proposed path DFT couldn't converge this step's saddle, so the barrier is only an estimate, which may be too high or too low. The top is no stationary point: DFT relaxed it with its reacting coordinates held where PET-MAD's path was highest, and with springs on any other bond within the adsorbate that was about to part. ", "reaction_energy_eV": {"rev-vdW-DF2": -2.72, "r²SCAN+rVV10": -2.8, "optB88-vdW": -2.55, "RPBE": -2.5, "range": "0.30 eV, 11% of their mean size (0.25 eV without RPBE)", "signs": "agree"}, "in_rev-vdW-DF2": {"apart": {"Al(C2H5)3*": "Al to 1 Al and 2 Ir; C to 1 Ir", "IrF6*": "Ir to 1 Al and 1 Ir; F to 1 Al (×3); F to 1 Al and 1 Ir", "Al(C2H5)3F*": "Al to 2 Al and 2 Ir; C to 1 Al and 1 Ir; H to 1 Al; C to 1 Ir; F to 1 Al", "IrF5*": "Ir to 1 Ir; F to 1 Al (×4)"}, "at_the_top": {"bonds_to_the_slab_Å": {"Al1–Ir(s)": [2.64, 2.75], "Al1–Al(s)": [2.69], "C9–Ir(s)": [2.27], "F24–Al(s)": [1.8], "F28–Al(s)": [1.79], "F29–Ir(s)": [2.31]}, "own_bonds_Å": {"Al1–C2": 2.02, "C2–C5": 1.54, "Al1–C9": 2.21, "Al1–H10": 1.91, "C9–C12": 1.53, "Al1–C16": 2.04, "C16–C19": 1.51, "C19–H21": 1.16, "Ir23–F24": 2.06, "Ir23–F25": 1.9, "Ir23–F26": 1.89, "Ir23–F27": 1.92, "Ir23–F28": 2.25, "Ir23–F29": 2.02}, "bader_charge_e": -1.35, "bader_charges_e": {"Al1": 2.14, "C2": -0.61, "C5": 0.03, "C9": -0.41, "C12": 0.01, "C16": -0.65, "C19": 0.03, "Ir23": 1.91, "F24": -0.79, "F25": -0.54, "F26": -0.51, "F27": -0.56, "F28": -0.82, "F29": -0.63}, "work_function_eV": {"clean": 5.18, "with_it": 5.91}, "d_band_centre_of_the_bonded_atoms_when_clean_eV": -1.7, "moment_of_the_cell_μB": 0.78, "largest_move_of_a_slab_atom_Å": 0.22, "wavenumbers_cm-1": "30 43 58 63 72 82 87 92 105 112 130 137 142 153 157 164 173 180 189 196 212 214 223 227 247 250 258 271 286 332 340 343 352 409 426 440 462 471 524 547 566 602 611 615 683 864 904 906 929 941 953 963 1001 1018 1099 1139 1161 1181 1204 1220 1264 1303 1358 1365 1370 1391 1408 1412 1427 1444 1450 1455 2255 2658 2882 2897 2926 2929 2933 2957 2962 2964 2986 2989 3006 3048 3096", "structure_Å": "Al1 0.00 0.00 2.05; C2 -0.43 -1.61 3.18; H3 0.11 -2.51 2.83; H4 -1.50 -1.84 3.03; C5 -0.15 -1.37 4.67; H6 -0.81 -0.59 5.09; H7 -0.32 -2.28 5.26; H8 0.89 -1.05 4.87; C9 2.20 0.13 2.17; H10 1.56 0.62 2.96; H11 2.96 0.92 2.17; C12 2.83 -1.12 2.78; H13 3.05 -0.93 3.85; H14 2.22 -2.03 2.71; H15 3.80 -1.35 2.30; C16 -1.11 1.51 2.86; H17 -0.84 1.23 3.90; H18 -2.14 1.14 2.72; C19 -1.07 3.02 2.80; H20 -2.02 3.49 3.09; H21 -0.88 3.43 1.73; H22 -0.24 3.46 3.37; Ir23 3.43 3.43 3.21; F24 4.16 4.92 1.98; F25 2.34 4.68 4.14; F26 4.99 3.78 4.21; F27 2.80 2.02 4.35; F28 1.60 2.92 1.99; F29 4.51 2.13 2.08; Al(s) -0.91 1.31 -0.12; Ir(s) 1.61 0.34 -0.02; Ir(s) -0.88 -1.33 -0.19; Al(s) 4.09 4.83 0.18; Al(s) 1.61 3.02 0.20; Ir(s) 4.10 2.18 -0.19"}}, "notes": ["IrF6* is taken as it lands from the gas, with no full bond from its Ir to the slab. A form with one may be much lower, and may be the one in which it lands on another face.", "Whatever has over nine atoms other than H is in a wider cell than the rest. Each energy is taken against its own cell's clean slab."], "doubts": ["Some of these results are doubtful; see the notes after them."], "notes_on_the_results": {"doubts": ["Al(C2H5)3* is 0.10 eV higher in rev-vdW-DF2 in the lowest pose found with no bond past the usual limit.", "IrF6* moves an atom of the slab by 1.48 Å, so it doesn't simply lie on the face as that was cut."]}, "run_times": ["a search for a fragment's poses with the learned potential PET-MAD (134 atoms): 2,147 s on 16 vCPUs (AMD EPYC).", "a search for a step's saddles with the learned potential PET-MAD (141 atoms): 7,365 s on 16 vCPUs (Intel Xeon).", "rev-vdW-DF2 search for a saddle and its ends in our DFT code, with the learned potential PET-MAD choosing the steps (141 atoms): 3,744 s on 16 vCPUs (AMD EPYC).", "rev-vdW-DF2 relaxation of a slab in our DFT code (112 atoms): 81 s on 16 vCPUs (AMD EPYC).", "rev-vdW-DF2 single point on a slab in our DFT code, with a search for lower electronic states, 3 runs (112 to 141 atoms): 57 to 543 s each on 16 vCPUs (AMD EPYC).", "r²SCAN+rVV10 single point on a slab in our DFT code, with a search for lower electronic states, 2 runs (112 to 141 atoms): 245 to 919 s each on 16 vCPUs (AMD EPYC, Intel Xeon).", "optB88-vdW single point on a slab in our DFT code, with a search for lower electronic states, 2 runs (112 to 141 atoms): 75 to 329 s each on 16 vCPUs (AMD EPYC).", "RPBE single point on a slab in our DFT code, with a search for lower electronic states, 2 runs (112 to 141 atoms): 50 to 498 s each on 16 vCPUs (AMD EPYC, Intel Xeon).", "searches for saddles and their ends with a learned potential, and not DFT (141 atoms): 53 s on one shared H100.", "rev-vdW-DF2 force constants of an adsorbate by finite differences in our DFT code, 5 runs (141 atoms): 1,640 to 3,056 s each on 16 vCPUs (AMD EPYC, Intel Xeon)."]}